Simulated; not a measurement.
{"formula": "TbMn2", "space_group": "Fd-3m", "property": "optical response and colour of a metal", "method": {"name": "r²SCAN", "program": "our DFT code", "known_error": "In our tests on 21 metals, its reflectance near 633 nm missed the measured one by 4 percentage points in the median, but by 19 to 28 in copper, TiN and AuAl₂, and in an earlier test by 38 in VN."}, "notes": ["The spectrum is that of independent particles, without local fields or spin–orbit coupling. The free electrons' damping isn't calculated, but taken as 0.1 eV. The transitions between bands are smeared by 0.1 eV, and their lifetimes, which would smooth peaks and dips, are left out.", "A reflectance is a flat surface's at normal incidence, and the colour is that of its mirror reflection in daylight. They and ε are means over polarisations. The film is free-standing and has that mean ε, and the sunlight is AM1.5G. The sphere is far smaller than the wavelength, and a value for a range is a mean over photon energy.", "These are the figures of the magnetic order that is given, and can change much with that order. The plasma energy and colour can be far off if the moments are false. Its magnetic order, with its orbitals, has less symmetry than the structure, and so adds to any difference between polarisations. Domains, or warmth, would average that part out. The 4f electrons of Tb are held in the core, so every transition from or to them is missing.", "The lowest plasmon is taken as the first energy at which ε₁ rises through zero with an ε₂ under 2, or under 5 if that zero is sharp. The strongest peak of energy loss can lie far higher.", "The remaining notes are on the crystal's structure and ground state.", "Tb is calculated as trivalent, with its 4f electrons held in the core, so their moment and levels are left out. Its PAW file is pslibrary's, regenerated with an added f projector that was set by agreement with VASP.", "r²SCAN can give a metal moments that are too large, or that the real one lacks, and can choose the wrong order.", "r²SCAN's large moments on Mn made several metals' volumes over 5% too large in our tests."], "caution": "The crystal's structure or ground state is in some doubt; see the notes after the results.", "values": {"unscreened_plasma_energy_of_free_electrons_eV": 1.54, "polarisation_of_plasmon_and_onset": "in the direction in which the crystal conducts best", "lowest_plasmon_eV": 6.76, "interband_onset_eV": null, "reflectance_percent": {"450 nm": 49, "550 nm": 49, "633 nm": 54, "650 nm": 55}, "permittivity_at_633_nm": {"ε1": -2.8, "ε2": 16}, "interband_ε2": {"0.5 eV": 46, "0.75 eV": 40, "1 eV": 36, "1.25 eV": 33, "1.5 eV": 30, "2 eV": 15, "3 eV": 11, "5 eV": 6.5}, "plasmonic_quality_−ε1/ε2_at_633_nm": 0.17, "colour_CIELAB": {"L*": 76, "a*": 4, "b*": 1, "C*": 4}, "sunlight_absorbed_by_an_opaque_piece_percent": 45, "daylight_through_a_10_nm_film_percent": 31, "width_of_hyperbolic_range_eV": null, "absorption_of_a_small_sphere_in_water_um2_per_um3": {"400 to 700 nm": 19, "700 to 1350 nm": 5.0}, "mean_interband_ε2_from_800_to_2500_nm": 36}, "structure": {"origin_choice": 2, "cell": {"a": 7.846}, "sites": [["Tb", "8a", 0.125, 0.125, 0.125], ["Mn", "16d", 0.5, 0.5, 0.5]], "relaxed_in": "r²SCAN", "starting_structure": "a measured one from the Crystallography Open Database"}, "ground_state": {"method": "r²SCAN", "program": "our DFT code", "energy_above_hull_meV_per_atom": 0, "magnetic_order_without_4f_moments": "antiferromagnetic"}, "notes_on_the_results": {"notes": ["The free electrons' plasma energy is 1.54 eV (1.6 along c, 1.6 along b and 1.4 along a). The plasmon is given for light polarised in the direction in which the crystal conducts best. That polarisation's ε₁ first rises through zero at 0.40 eV, but with an ε₂ of 60 that is too damped to count as a plasmon. The lowest zero that is sharp, or has little loss, is the plasmon at 6.76 eV.", "For light polarised in the direction in which the crystal conducts best, the ε₂ of the transitions between bands is already over 1 at 0.3 eV, the lowest energy that is looked at, so no onset is given. A clear window, in which it stays under 1 just above the plasmon, is looked for only where the plasmon lies under 5 eV.", "The absorption of a small sphere of it in water has no strong, clear peak between 0.5 and 5 eV, but rises to 73 μm² per μm³ by 5 eV. The sphere's plasmon needs ε₁ near −3.5 and a small ε₂.", "From 3.40 eV to 3.58 eV, ε₁ is negative for one polarisation and positive for another, and that is the widest of several such stretches. But to count as hyperbolic it has to be larger in size than ε₂ in both, and no such range is 0.05 eV wide. Within that stretch it comes nearest at 3.48 eV, where ε is −1.6 + 8.5i along b and 0.32 + 9.0i along a.", "The order of its spins splits polarisations that the structure makes alike, so its contrast between polarisations and any hyperbolic range may owe something to that order, and aren't given as values.", "The remaining notes are on the crystal's structure and ground state.", "Its volume ends 9% larger than in the measured structure from which it began, which is beyond the usual error.", "In its magnetic order, a distortion strains the crystal by up to 0.8% and shifts atoms by up to 0.07 Å, which is averaged out in the structure that is given."]}, "run_times": {"this_property": ["Our DFT code, r²SCAN single point with independent-particle optics (12 atoms, 392 k-points, 196-point k-mesh for the optics, 213 bands, k·p interpolation between the k-points, spin-polarised): 1.8 min on 16 vCPUs (AMD EPYC)."]}}